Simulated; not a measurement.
{"formula": "TiRh8Sn2", "space_group": "Immm", "property": "optical response and colour of a metal", "method": {"name": "r²SCAN", "program": "dft", "known_error": "In our tests on 21 metals, its reflectance near 633 nm missed the measured one by 4 percentage points in the median, but by 19 to 28 in copper, TiN and AuAl₂, and in an earlier test by 38 in VN."}, "notes": ["The spectrum is that of independent particles, without local fields or spin–orbit coupling. The free electrons' damping isn't calculated, but taken as 0.1 eV. The transitions between bands are smeared by 0.1 eV, and their lifetimes, which would smooth peaks and dips, are left out.", "A reflectance is a flat surface's at normal incidence, and the colour is that of its mirror reflection in daylight. They and ε are means over polarisations. The film is free-standing and has that mean ε, and the sunlight is AM1.5G. The sphere is far smaller than the wavelength, and a value for a range is a mean over photon energy. The dip is the lowest clear local minimum from 390 to 750 nm, and its place is only rough.", "The lowest plasmon is taken as the first energy at which ε₁ rises through zero with an ε₂ under 2, or under 5 if that zero is sharp."], "values": {"unscreened_plasma_energy_of_free_electrons_eV": 3.13, "least_unscreened_plasma_energy_over_polarisations_eV": 2.58, "polarisation_of_plasmon_and_onset": "along a", "lowest_plasmon_eV": null, "interband_onset_eV": null, "reflectance_percent": {"450 nm": 65, "550 nm": 63, "633 nm": 67, "650 nm": 67}, "permittivity_at_633_nm": {"ε1": -10, "ε2": 33}, "dip_in_reflectance": {"wavelength_nm": 550, "reflectance_percent": 62}, "interband_ε2": {"0.5 eV": 103, "0.75 eV": 77, "1 eV": 61, "1.25 eV": 55, "1.5 eV": 53, "2 eV": 32, "3 eV": 20, "5 eV": 6.8}, "plasmonic_quality_−ε1/ε2_at_633_nm": 0.3, "colour_CIELAB": {"L*": 84, "a*": 2, "b*": -1, "C*": 2}, "sunlight_absorbed_by_an_opaque_piece_percent": 32, "daylight_through_a_10_nm_film_percent": 14, "width_of_hyperbolic_range_eV": 0.0, "absorption_of_a_small_sphere_in_water_um2_per_um3": {"400 to 700 nm": 9.5, "700 to 1350 nm": 2.7}, "mean_interband_ε2_from_800_to_2500_nm": 68}, "structure": {"cell": {"a": 3.849, "b": 7.637, "c": 11.718}, "sites": [["Ti", "2a", 0, 0, 0], ["Rh", "4h", 0, 0.2674, 0.5], ["Rh", "4j", 0.5, 0, 0.1659], ["Rh", "8l", 0, 0.2418, 0.1689], ["Sn", "4i", 0, 0, 0.3486]], "relaxed_in": "r²SCAN", "starting_structure": "a calculated one from the Alexandria database"}, "ground_state": {"method": "r²SCAN", "program": "dft", "energy_above_hull_meV_per_atom": 79, "magnetic_order": "none"}, "notes_on_the_results": {"notes": ["The free electrons' plasma energy is 3.13 eV (3.6 along a, 2.6 along b and 3.1 along c). The plasmon is given for light polarised along a, where the crystal conducts best. That polarisation's ε₁ first rises through zero at 1.18 eV, but with an ε₂ of 45 that is too damped to count as a plasmon. That polarisation has no plasmon up to 24 eV.", "For light polarised along a, the ε₂ of the transitions between bands is already over 1 at 0.3 eV, the lowest energy that is looked at, so no onset is given.", "At 633 nm, depending on the polarisation, it reflects 65% along a, 71% along b and 65% along c, a contrast of 6 points.", "The absorption of a small sphere of it in water has no strong, clear peak between 0.5 and 5 eV, but rises to 77 μm² per μm³ by 5 eV. The sphere's plasmon needs ε₁ near −3.5 and a small ε₂.", "From 0.3 eV, the lowest energy that is looked at, to 1.52 eV, ε₁ is negative for one polarisation and positive for another. But to count as hyperbolic it has to be larger in size than ε₂ in both, and no such range is 0.05 eV wide. Within that stretch it comes nearest at 0.35 eV, where ε is −23 + 139i along a, 17 + 98i along b and 24 + 142i along c."]}, "run_times": {"this_property": ["r²SCAN single point with independent-particle optics (11 atoms, 400 k-points, 100-point k-mesh for the optics, 188 bands, k·p interpolation between the k-points): 4.8 min on 4 vCPUs (Intel Xeon)."]}}